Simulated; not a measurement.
{"formula": "Ba2Pt6SiSb", "space_group": "C2/m", "property": "optical response and colour of a metal", "method": {"name": "r²SCAN", "program": "dft", "known_error": "In our tests on 21 metals, its reflectance near 633 nm missed the measured one by 4 percentage points in the median, but by 19 to 28 in copper, TiN and AuAl₂, and in an earlier test by 38 in VN."}, "notes": ["The spectrum is that of independent particles, without local fields or spin–orbit coupling. The free electrons' damping isn't calculated, but taken as 0.1 eV. The transitions between bands are smeared by 0.1 eV, and their lifetimes, which would smooth peaks and dips, are left out.", "A reflectance is a flat surface's at normal incidence, and the colour is that of its mirror reflection in daylight. They and ε are means over polarisations. The film is free-standing and has that mean ε, and the sunlight is AM1.5G. The sphere is far smaller than the wavelength, and a value for a range is a mean over photon energy.", "The lowest plasmon is taken as the first energy at which ε₁ rises through zero with an ε₂ under 2, or under 5 if that zero is sharp. The strongest peak of energy loss can lie far higher. Over 8 eV ε₁ often grazes zero, so the plasmon can be many eV wide, and another zero could have counted. Its energy hasn't been tested against measurement."], "structure": {"cell": {"a": 12.163, "b": 5.738, "c": 8.222, "beta": 128.26}, "sites": [["Ba", "4i", 0.2514, 0, 0.6895], ["Pt", "4i", 0.244, 0, 0.1335], ["Pt", "8j", 0.0395, 0.244, 0.8007], ["Si", "2a", 0, 0, 0], ["Sb", "2d", 0, 0.5, 0.5]], "relaxed_in": "r²SCAN", "starting_structure": "a calculated one from the Alexandria database"}, "values": {"unscreened_plasma_energy_of_free_electrons_eV": 3.36, "least_unscreened_plasma_energy_over_polarisations_eV": 2.6, "polarisation_of_plasmon_and_onset": "in the direction in which the crystal conducts best", "lowest_plasmon_eV": 11.47, "interband_onset_eV": null, "reflectance_percent": {"450 nm": 52, "550 nm": 54, "633 nm": 54, "650 nm": 54}, "permittivity_at_633_nm": {"ε1": 0.23, "ε2": 21}, "interband_ε2": {"0.5 eV": 44, "0.75 eV": 33, "1 eV": 26, "1.25 eV": 23, "1.5 eV": 21, "2 eV": 20, "3 eV": 11, "5 eV": 5.3}, "colour_CIELAB": {"L*": 78, "a*": 0, "b*": 1, "C*": 1}, "sunlight_absorbed_by_an_opaque_piece_percent": 45, "daylight_through_a_10_nm_film_percent": 24, "width_of_hyperbolic_range_eV": 0.0, "absorption_of_a_small_sphere_in_water_um2_per_um3": {"400 to 700 nm": 18, "700 to 1350 nm": 5.8}, "mean_interband_ε2_from_800_to_2500_nm": 28}, "ground_state": {"method": "r²SCAN", "program": "dft", "energy_above_hull_meV_per_atom": 39, "magnetic_order": "none"}, "notes_on_the_results": {"notes": ["The free electrons' plasma energy is 3.36 eV (3.7 at 50° from c, 3.6 along b and 2.6 at 12° from a). The plasmon is given for light polarised in the direction in which the crystal conducts best. That polarisation's ε₁ first rises through zero at 1.45 eV, but with an ε₂ of 18 that is too damped to count as a plasmon. The lowest zero that is sharp, or has little loss, is the plasmon at 11.47 eV.", "For light polarised in the direction in which the crystal conducts best, the ε₂ of the transitions between bands is already over 1 at 0.3 eV, the lowest energy that is looked at, so no onset is given. A clear window, in which it stays under 1 just above the plasmon, is looked for only where the plasmon lies under 5 eV.", "At 633 nm, by axis, ε is −1.5 + 19i along b, −0.91 + 19i at 25° from c and 3.1 + 23i at 13° from a.", "The absorption of a small sphere of it in water has no strong, clear peak between 0.5 and 5 eV, but rises to 66 μm² per μm³ by 5 eV. The sphere's plasmon needs ε₁ near −3.5 and a small ε₂.", "From 0.46 eV to 1.49 eV, ε₁ is negative for one polarisation and positive for another, and that is the widest of several such stretches. But to count as hyperbolic it has to be larger in size than ε₂ in both, and no such range is 0.05 eV wide. Within that stretch it comes nearest at 0.64 eV, where ε is −25 + 46i at 50° from c and 14 + 37i at 11° from a."]}, "run_times": {"this_property": ["r²SCAN single point with independent-particle optics (10 atoms, 288 k-points, 144-point k-mesh for the optics, 179 bands, k·p interpolation between the k-points): 52 s on 16 vCPUs (AMD EPYC)."]}}